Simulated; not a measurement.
{"formula": "HfZrTiPd4P4", "space_group": "Pm", "property": "optical response and colour of a metal", "method": {"name": "r²SCAN", "program": "dft", "known_error": "In our tests on 21 metals, its reflectance near 633 nm missed the measured one by 4 percentage points in the median, but by 19 to 28 in copper, TiN and AuAl₂, and in an earlier test by 38 in VN."}, "notes": ["The spectrum is that of independent particles, without local fields or spin–orbit coupling. The free electrons' damping isn't calculated, but taken as 0.1 eV. The transitions between bands are smeared by 0.1 eV, and their lifetimes, which would smooth peaks and dips, are left out.", "A reflectance is a flat surface's at normal incidence, and the colour is that of its mirror reflection in daylight. They and ε are means over polarisations. The film is free-standing and has that mean ε, and the sunlight is AM1.5G. The sphere is far smaller than the wavelength, and a value for a range is a mean over photon energy."], "caution": "Some of these results are doubtful; see the notes after them.", "values": {"unscreened_plasma_energy_of_free_electrons_eV": null, "polarisation_of_plasmon_and_onset": "none, as they are those of the mean ε", "lowest_plasmon_eV": null, "interband_onset_eV": null, "reflectance_percent": {"450 nm": 47, "550 nm": 51, "633 nm": 53, "650 nm": 53}, "permittivity_at_633_nm": {"ε1": 6.9, "ε2": 24}, "interband_ε2": {"0.5 eV": 20, "0.75 eV": 28, "1 eV": 29, "1.25 eV": 25, "1.5 eV": 26, "2 eV": 23, "3 eV": 14, "5 eV": 8.4}, "colour_CIELAB": {"L*": 76, "a*": 2, "b*": 4, "C*": 4}, "sunlight_absorbed_by_an_opaque_piece_percent": 48, "daylight_through_a_10_nm_film_percent": 23, "width_of_hyperbolic_range_eV": 0.0, "absorption_of_a_small_sphere_in_water_um2_per_um3": {"400 to 700 nm": 13, "700 to 1350 nm": 3.7}, "mean_interband_ε2_from_800_to_2500_nm": 26}, "structure": {"cell": {"a": 6.38, "b": 3.756, "c": 7.437, "beta": 91.11}, "sites": [["Hf", "1a", 0, 0, 0], ["Zr", "1b", 0.0753, 0.5, 0.372], ["Ti", "1b", 0.575, 0.5, 0.5129], ["Pd", "1a", 0.3958, 0, 0.2465], ["Pd", "1a", 0.8929, 0, 0.6287], ["Pd", "1b", 0.1896, 0.5, 0.7491], ["Pd", "1b", 0.6817, 0.5, 0.1138], ["P", "1a", 0.3118, 0, 0.5639], ["P", "1a", 0.7799, 0, 0.3158], ["P", "1b", 0.2835, 0.5, 0.0623], ["P", "1b", 0.7652, 0.5, 0.803]], "relaxed_in": "r²SCAN", "starting_structure": "a calculated one from the Open Quantum Materials Database"}, "ground_state": {"method": "r²SCAN", "program": "dft", "energy_above_hull_meV_per_atom": 21, "magnetic_order": "none"}, "notes_on_the_results": {"notes": ["In this method it is a semimetal, whose few free carriers depend on how the Fermi level is smeared. Their plasma energy comes out about 1.0 eV (1.1 at 31° from a, 1.0 along b and 0.7 at 30° from c), which is too rough to count as a value, and the plasmon gets none either.", "Up to 8 eV, the mean ε₂ of the transitions between bands has a local peak of 29 at 1.0 eV. It is already over 1 at 0.3 eV, the lowest energy that is looked at, so no onset is given.", "The absorption of a small sphere of it in water has no strong, clear peak between 0.5 and 5 eV, but rises to 51 μm² per μm³ by 5 eV. The sphere's plasmon needs ε₁ near −3.5 and a small ε₂.", "From 5.86 eV to 8 eV, the highest that is looked at, ε₁ is negative for one polarisation and positive for another, and that is the widest of several such stretches. But to count as hyperbolic it has to be larger in size than ε₂ in both, and no such range is 0.05 eV wide. Within that stretch it comes nearest at 7.72 eV, where ε is −0.59 + 6.6i along b and 0.42 + 5.8i along a."]}, "run_times": {"this_property": ["r²SCAN single point with independent-particle optics (11 atoms, 320 k-points, 160-point k-mesh for the optics, 161 bands, k·p interpolation between the k-points): 60 s on 16 vCPUs (AMD EPYC)."]}}